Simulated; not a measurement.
{"formula": "Mg3HgSe4", "space_group": "Pmn2_1", "property": "Pockels effect", "method": {"name": "r²SCAN perturbation theory for χ⁽²⁾, the Raman tensors and the Born charges, and r²SCAN+rVV10 finite displacements for the vibrations at Γ, in a clamped cell at 0 K and at low optical frequency", "program": "The DFT code, with our own scripts for combining those by Veithen, Gonze and Ghosez's formula", "known_error": "In our tests on ten bulk crystals with gaps over 1.5 eV in r²SCAN, a main entry was typically 16% from the measured one and 0.6 to 1.3 times it, but three or four times off against films of AlN and GaN, and other entries were rougher."}, "notes": ["r is in Voigt's notation, with x, y and z along a, b and c. Symmetry gives the entries that aren't listed, and all change sign in the inverted crystal.", "Each largest value is over all polarisations of the light and directions of the field. The field's sense, which isn't given, is the one that makes r positive, and its parts' signs follow that.", "A field E changes the refractive index n by −n³rE/2.", "The tests that give the known error had no compound of Hg.", "The values leave out spin–orbit coupling.", "The remaining notes are on the crystal's structure and ground state.", "The gap in r²SCAN+rVV10 is typically 20 to 30% too narrow, by our tests."], "values": {"largest_r_pm_per_V": 3.59, "largest_n3r_pm_per_V": 42.8, "largest_n3r_over_the_permittivity_along_the_field_pm_per_V": 4.64, "of_the_largest_r": {"light_polarised": "along c", "field": "along c", "electrons_part_pm_per_V": 2.37, "ions_part_pm_per_V": 1.22, "clamped_permittivity_along_the_field": 9.23, "vibrations_that_give_most": [{"frequency_cm-1": 53, "part_pm_per_V": 1.99, "kinetic_energy": "50% on Hg, 38% on Se and 12% on Mg"}, {"frequency_cm-1": 156, "part_pm_per_V": -0.78, "kinetic_energy": "86% on Se and 12% on Hg"}]}, "r_pm_per_V": {"r33": -3.59, "r13": 2.21, "r51": 1.86, "r23": 1.74, "r42": 1.6}, "electrons_parts_pm_per_V": {"r33": -2.37, "r13": 1.18, "r51": 1.17, "r23": 1.15, "r42": 1.11}, "ions_parts_pm_per_V": {"r33": -1.22, "r13": 1.03, "r51": 0.68, "r23": 0.6, "r42": 0.49}, "refractive_indices_for_light_polarised": {"along a": 2.281, "along b": 2.254, "along c": 2.285}}, "structure": {"cell": {"a": 8.466, "b": 7.33, "c": 6.896}, "sites": [["Mg", "2a", 0, 0.1674, 0], ["Mg", "4b", 0.2496, 0.3337, 0.4996], ["Hg", "2a", 0, 0.833, 0.5028], ["Se", "2a", 0, 0.1767, 0.372], ["Se", "2a", 0, 0.8342, 0.8905], ["Se", "4b", 0.2425, 0.3378, 0.8718]], "relaxed_in": "r²SCAN+rVV10", "starting_structure": "a calculated one from the Alexandria database"}, "ground_state": {"method": "r²SCAN+rVV10", "program": "dft", "energy_above_hull_meV_per_atom": 30, "magnetic_order": "none"}, "notes_on_the_results": {"notes": ["The electrons' response keeps r²SCAN's own gap, which is about 2.1 eV on its k-mesh, though a mesh can miss the band edges. The cell is clamped, as above its acoustic resonances, so the part that a piezoelectric strain adds is left out.", "The product n³r is largest for about the same light and field as r.", "The ratio of n³r to the clamped permittivity along the field is largest for about the same light and field as r."]}, "run_times": {"this_property": ["r²SCAN DFPT Raman tensors and χ⁽²⁾ with their ground state (16 atoms, 48 k-points, 150-point k-mesh for the density and further k-points of its own for the field's response): 9.7 min on 16 vCPUs (AMD EPYC).", "r²SCAN+rVV10 finite-difference Γ-point phonons with their ground state (16 atoms, 36 k-points): 2.5 min on 16 vCPUs (AMD EPYC).", "r²SCAN DFPT permittivity and Born charges with their ground state (16 atoms, 36 k-points, further k-points of its own for the field's response): 64 s on 16 vCPUs (AMD EPYC).", "Together these used 3.6 vCPU-hours."]}}